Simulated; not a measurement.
{"formula": "MgZn2Al3", "space_group": "Immm", "property": "orbital make-up of the electronic states", "method": {"name": "r²SCAN, with Löwdin's projections of the states", "program": "our DFT code", "known_error": "In our tests on 61 crystals, our DFT code and VASP agreed within 0.05 eV on a centre and 1 point on a share nine times in ten, but another choice of orbitals often changes a share by 10 to 60% of itself, and typically moves a centre by 0.1 eV, or by 0.3 for an early metal's d and 0.7 for a metal's p."}, "notes": ["Our DFT code projects the states on free atoms' orbitals, made orthogonal by Löwdin's method, and our own script averages over energy, so counts and shares are approximate.", "A shell's centre is the mean energy of the middle 80% of its filled states, over all its element's atoms, and its marks are the means around their 10% and 90% points. Its count includes its share of the bonds, so a formally empty shell has one too.", "In our tests against measurement (in arXiv:1505.05245 and arXiv:2007.11150), r²SCAN put the d states of Zn and Cd 1.6 to 3.2 eV too high.", "Energies are from the Fermi level, and states are counted down to −17 eV. A shell may have gaps between its marks, so its centre is a mean and needn't be a level. Weight in a distant band can pull a mark far out, and the centre too.", "Densities of states are of both spins, and are converged to about 5%, except beside narrow peaks and in dips. Those at the Fermi level are averaged over about 0.1 eV, so beside a steep edge they take in its tail."], "caution": "Some of these results are doubtful; see the notes after them.", "values": {"filled_shells": {"Zn 3d": {"electrons_per_atom": 9.9, "centre_eV": -8.06, "lower_mark_eV": -8.4, "upper_mark_eV": -7.8}, "Al 3p": {"electrons_per_atom": 2.7, "centre_eV": -3.8, "lower_mark_eV": -8.1, "upper_mark_eV": -0.8}}, "states_at_the_fermi_level_per_eV_per_atom": 0.3, "mean_states_per_eV_per_atom_in_ranges_from_the_fermi_level": {"−1.5 to 0 eV": 0.29, "−0.3 to 0 eV": 0.28, "0 to 0.3 eV": 0.31, "0 to 1.5 eV": 0.33}, "shares_at_the_fermi_level_percent": {"Al 3p": 50, "Zn 3d": 1, "the rest": 49}, "states_at_the_fermi_level_per_eV_per_atom_of_its_element": {"Zn 3d": 0.013, "Al 3p": 0.3}}, "structure": {"cell": {"a": 4.076, "b": 8.168, "c": 12.36}, "sites": [["Mg", "4i", 0, 0, 0.371], ["Zn", "4g", 0, 0.3512, 0], ["Zn", "4j", 0.5, 0, 0.1943], ["Al", "4h", 0, 0.3356, 0.5], ["Al", "8l", 0, 0.2139, 0.1798]], "relaxed_in": "r²SCAN", "starting_structure": "a calculated one from the Alexandria database"}, "ground_state": {"method": "r²SCAN", "program": "our DFT code", "energy_above_hull_meV_per_atom": 78, "magnetic_order": "none"}, "notes_on_the_results": {"notes": ["Within 1.5 eV of the Fermi level the density of states, per eV and atom and averaged over about 0.1 eV, is highest (0.42) at the upper end of that range. Within 1.5 eV of the Fermi level it is lowest (0.27) at −0.85 eV.", "The rest of the states lies in shells that aren't named, such as most elements' outer s, or in no orbital, as between the atoms. At the Fermi level it is so large that the named shells are a poor description. Most metals' empty p shells aren't projected on, so their neighbours' counts and shares take in part of that weight."]}, "run_times": {"this_property": ["Our DFT code, r²SCAN single point with density of states (12 atoms, 10×10×10 k-mesh, 18×18×18 k-mesh for the density of states): 52 s on 16 vCPUs (AMD EPYC)."]}}